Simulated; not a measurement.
{"formula": "GaAl3Sb4", "space_group": "P-43m", "property": "point defect", "of": {"defect": "Mg on Ga's site"}, "method": {"name": "HSE06 supercell at one k-point, with the atoms held where r²SCAN+rVV10 left them after a search in PBEsol, and corrected for its size", "program": "VASP 6.6.1, with our DFT code for the band gap and the permittivities, and pydefect 0.10.1 for the correction", "known_error": "Only two deep acceptors' levels were checked, which were 0.06 and 0.13 eV deeper than measured."}, "notes": ["Charges from +1 to −1 were calculated, in a supercell of 48 atoms whose images lie 10.6 Å apart. There, at one mean-value k-point, away from Γ, VASP relaxed six defect structures with PBEsol, and then, with r²SCAN+rVV10, the best at each charge that the defect held. A relaxation stops, often at its first step in the second functional, once it is predicted to gain under 4 meV more in the first or 8 meV in the second, and that gain is counted. One that runs out of steps may have up to 50 meV left. The size correction (after Kumagai and Oba) uses a static permittivity of 12.5.", "Only the nearest neighbours are listed, so longer bonds may be left out.", "A shallow level's depth isn't the hybrid's own, since the model takes its mass and permittivity from the study in r²SCAN.", "The remaining notes are on the crystal's structure and ground state.", "Without spin–orbit coupling, a narrow gap in r²SCAN+rVV10 of a compound of Sb, Te, Hg or Tl can be too wide as well as too narrow.", "With spin–orbit coupling a gap in r²SCAN+rVV10 is usually too narrow, so it needn't be nearer the real one than the gap without."], "caution": "Some of these results are doubtful; see the notes after them.", "values": {"host_band_gap_eV": 1.12, "stable_charges": [0, -1], "transition_levels": [{"charges": "0/-1", "above_valence_band_eV": 0.04, "below_conduction_band_eV": 1.08, "kind": "shallow acceptor"}]}, "structure": {"cell": {"a": 6.146}, "sites": [["Ga", "1a", 0, 0, 0], ["Al", "3c", 0, 0.5, 0.5], ["Sb", "4e", 0.2494, 0.2494, 0.2494]], "relaxed_in": "r²SCAN+rVV10", "starting_structure": "an ordered model of a disordered alloy, made by putting other elements into a structure from the Materials Project or the Crystallography Open Database and relaxing it with the learned potential PET-OMat"}, "ground_state": {"method": "r²SCAN+rVV10", "program": "our DFT code", "energy_above_hull_meV_per_atom": 2, "magnetic_order": "none"}, "notes_on_the_results": {"notes": ["VASP then ran HSE06 on two of the defect's structures and on the perfect cell, with the atoms held. Those are the states that were stable in r²SCAN or might become so, and the hybrid hasn't tested any other charge. The valence-band top is the perfect cell's highest level, moved by r²SCAN's step from its k-point to the true top, and the gap of 1.1 eV is HSE06's by our DFT code. These values leave out spin–orbit coupling, which narrows the ground state's gap by 0.21 eV.", "As the Fermi level rises through the gap, the defect's charge goes from 0 to −1. (0/−1) is shallow: no deeper state of its hole was found, and a hydrogen-like model with a calculated band mass of 0.48 free-electron masses binds it by roughly 0.042 eV. No positive state was found to be stable in the gap.", "Counting from the valence-band top, the study from r²SCAN+rVV10's energies, in the same gap, has (0/−1) shallow, about 0.042 eV from the valence-band top by a hydrogen-like model.", "At a charge of −1, it has 4 Sb at 2.75 Å, where Ga had 4 Sb at 2.65 Å.", "In HSE06 some of the charge is in a band at a charge of 0, so that state is left out.", "These further numbers aren't settled. A state at a charge of 0 isn't counted, since some of the charge is in a band. If it is counted, then by HSE06's own states, at 0 and −1, (0/−1) lies 0.23 eV inside the valence band. The energy of so spread a hole depends on the cell. At its one k-point, the perfect crystal's highest filled level lies 0.60 eV below the valence-band top, and the hole gains up to 0.09 eV by exchange with itself."]}, "run_times": {"this_property": ["Our DFT code, r²SCAN single point, 2 runs (8 atoms): 5 s (54 k-points) and 8 s (256 k-points) on 4 vCPUs (AMD EPYC).", "Our DFT code, r²SCAN single point with band energies, 3 runs (8 atoms, 5×5×5 k-mesh): from 6 s (bands at 4 k-points) to 11 s (bands at 36 k-points) on 4 vCPUs (AMD EPYC), summing to 23 s.", "Our DFT code, HSE06 single point (8 atoms, 54 k-points): 17 s on 16 vCPUs (AMD EPYC).", "Our DFT code, r²SCAN DFPT Γ-point phonons, permittivity and Born charges with their ground state (8 atoms, 5×5×5 k-mesh, 7×7×7 k-mesh for the density and further k-points of its own for the field's response): 27 s on 16 vCPUs (AMD EPYC).", "pydefect, finite-size charge corrections, 6 runs: 2 to 3 s each on 4 vCPUs (AMD EPYC), summing to 15 s.", "Its runs, timed or not, include those on the perfect crystal, and the semilocal search for the defect's structures."]}}